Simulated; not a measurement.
{"formula": "ZnB9N", "space_group": "R-3m", "property": "surface energy and band edges", "of": {"face": "(0 0 0 1)", "termination": "Zn, with 3 B at 0.18 Å beneath it as cut"}, "method": {"name": "r²SCAN on a slab, with HSE06 for the band edges that are marked so", "program": "dft", "known_error": "In our tests on ten faces, ionisation energies were on average 0.4 eV off in HSE06 and 0.8 in r²SCAN, and up to 1.1 and 1.7 too low (MgO), and seven faces' affinities 0.3 and 0.4 eV off on average, and up to 0.9 and 1.2; the surface energy is untested."}, "notes": ["The band edges given are the crystal's own.", "Broken B–B bonds may be left dangling, and a face that rebonds can have a far lower energy and other band edges.", "The surface stress is rough: in our test on one face of a metal, it went from 0.8 to 1.9 N/m with the mesh and the thickness.", "The cut breaks 23.3 B–B (1.76 Å) and 23.3 Zn–B (2.48 Å) bonds per nm², for the two new faces together.", "The slab is bare and stoichiometric. A learned potential (PET-OMat) chose its cut and starting positions, from which r²SCAN relaxed it, with its middle held. A reconstruction may have been missed."], "caution": "Some of these results are doubtful; see the notes after them.", "structure": {"cell": {"a": 5.459, "c": 19.951}, "sites": [["Zn", "6c", 0, 0, 0.1938], ["B", "18h", 0.1077, 0.8923, 0.536], ["B", "18h", 0.1085, 0.8915, 0.067], ["B", "18h", 0.1564, 0.8436, 0.6834], ["N", "6c", 0, 0, 0.2972]], "relaxed_in": "r²SCAN", "starting_structure": "a guess, made by putting other elements into another crystal's structure, and relaxing or resizing it with learned potentials", "slab": {"atoms": 66, "thickness_A": 20.0, "surface_cell": {"a": 5.46, "b": 5.46, "gamma": 120.0}}}, "values": {"surface_energy_J_per_m2": 2.47, "ionisation_energy_eV": 5.02, "electron_affinity_eV": 4.27, "ionisation_energy_hse06_eV": 5.2, "electron_affinity_hse06_eV": 3.92, "work_function_eV": 4.74, "gap_at_face_eV": 0.0, "tensile_surface_stress_averaged_over_directions_N_per_m": 0.6, "outer_atoms_move_out_from_slab_middle_A": {"Zn": -0.14}}, "ground_state": {"method": "r²SCAN", "program": "dft", "energy_above_hull_meV_per_atom": 1, "magnetic_order": "none"}, "notes_on_the_results": {"notes": ["The face has states of its own at the Fermi level. Moments or a larger reconstruction could open a gap and lower the energy.", "HSE06 was run on a mesh that is coarse for a slab with no gap, so its band edges are less sure.", "The remaining notes are on the crystal's structure and ground state.", "At its size, the gap in r²SCAN is typically 20 to 40% too narrow, by our tests, and can be under half the real one."]}, "run_times": {"this_property": ["The learned potential PET-OMat, first guess at the structure, which DFT may not use (22 atoms): 9 s on 4 vCPUs (AMD EPYC).", "The learned potential PET-OMat, screening and relaxations of candidate slabs, 4 runs: from 1.9 min (at most 128 atoms, 1 face) to 14 min (at most 128 atoms, 11 faces) on 16 vCPUs (AMD EPYC), summing to 27 min.", "r²SCAN relaxation in a fixed cell, 9 runs (cell with vacuum): from 19 s (66 atoms, 9 k-points, 7 steps) to 4.2 min (110 atoms, 49 k-points, 8 steps) on 16 vCPUs, summing to 10 min.", "r²SCAN single point, 11 runs: from 13 s (44 atoms, 16 k-points, cell with vacuum) to 2.7 min (66 atoms, 100 k-points, cell with vacuum) on 16 vCPUs, summing to 11 min.", "r²SCAN single point (22 atoms, 192 k-points): 51 s on 4 vCPUs (Intel Xeon).", "HSE06 single point with band energies (22 atoms, 108 k-points, bands at 2 k-points): 20 s on 16 vCPUs (AMD EPYC).", "r²SCAN single point with band energies, 2 runs (22 atoms, bands at 1 k-point): 9 s (50 k-points) and 13 s (108 k-points) on 4 vCPUs (Intel Xeon).", "HSE06 single point, 2 runs (16 k-points, cell with vacuum): 2.0 min (44 atoms) and 2.5 min (66 atoms) on 16 vCPUs (Intel Xeon).", "Together these used 14 vCPU-hours.", "These runs were for 3 cuts of its faces together."]}}